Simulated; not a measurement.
{"formula": "Sr3Fe2MoO9", "space_group": "C2/m", "property": "dielectric response", "method": {"name": "r²SCAN+U (U = 2.5 eV on Fe and 2.7 eV on Mo) finite displacements for the vibrations and the Born charges, by forces and Berry phases, and PBEsol+U (U = 3.5 eV on Fe and 4.38 eV on Mo) perturbation theory for the electronic permittivity, at 0 K, in its magnetic order", "program": "dft", "known_error": "In our tests on magnetic insulators, nearly all with a U, PBEsol's electronic permittivity on its own structures was typically 17% above the measured one (17 crystals, whose mean errors ran from 5 to 40%), and in CrN, where it stood in as it does here, both permittivities were about 35% above those of one measured film."}, "notes": ["The indices and the reflectance, at normal incidence, hold well below the gap and above the vibrations, and the polarisability is by Clausius and Mossotti's relation. A single permittivity is a mean over directions, and the single index and the reflectance follow from the mean electronic permittivity. The principal indices are listed lowest first, and the birefringence is their spread.", "Tensors have x along a and y in the plane of a and b, and a Born tensor is that of the atom at its site's listed position, with a row for each direction of the field. An element's sites are numbered in the structure's order.", "The listed frequencies are harmonic, at Γ and transverse, with each degenerate set given once. Stability away from Γ wasn't calculated.", "The remaining notes are on the crystal's structure and ground state.", "In our tests on oxides, the gap in r²SCAN with a U missed measured ones by 0.5 eV on average, and was about as often too wide as too narrow.", "r²SCAN+U can choose the wrong magnetic order, or give one to a crystal that really has none."], "caution": "Some of these results are doubtful; see the notes after them.", "structure": {"cell": {"a": 17.563, "b": 7.934, "c": 5.549, "beta": 108.28}, "sites": [["Sr", "4g", 0, 0.2345, 0], ["Sr", "8j", 0.1598, 0.2417, 0.6571], ["Fe", "2c", 0, 0, 0.5], ["Fe", "2d", 0, 0.5, 0.5], ["Fe", "4i", 0.164, 0, 0.1633], ["Mo", "4i", 0.3325, 0, 0.8351], ["O", "4h", 0, 0.2555, 0.5], ["O", "4i", 0.0777, 0, 0.3046], ["O", "4i", 0.094, 0, 0.8226], ["O", "4i", 0.2424, 0, 0.5354], ["O", "4i", 0.2662, 0, 0.0486], ["O", "4i", 0.4017, 0, 0.6267], ["O", "4i", 0.4257, 0, 0.1281], ["O", "8j", 0.1699, 0.2583, 0.1692]], "relaxed_in": "r²SCAN+U (U = 2.5 eV on Fe and 2.7 eV on Mo)", "starting_structure": "a calculated one from the Materials Project"}, "values": {"static_permittivity": 49.7, "electronic_permittivity": 6.5, "ionic_permittivity": 43.2, "refractive_index": 2.55, "principal_refractive_indices": [2.535, 2.546, 2.57], "birefringence": 0.035, "reflectance_below_the_gap": 0.191, "electronic_polarisability_Å3_per_formula_unit": 28.4, "static_permittivity_tensor": [[47.9, 0, -2.7], [0, 48.7, 0], [-2.7, 0, 52.5]], "electronic_permittivity_tensor": [[6.54, 0, -0.06], [0, 6.43, 0], [-0.06, 0, 6.54]], "born_charges_e": [{"site": "Sr1", "mean": 2.54, "tensor": [[2.69, 0, 0.09], [0, 2.63, 0], [0.15, 0, 2.31]]}, {"site": "Sr2", "mean": 2.55, "tensor": [[2.43, -0.14, -0.1], [-0.17, 2.6, -0.08], [-0.01, -0.14, 2.62]]}, {"site": "Fe1", "mean": 4.41, "tensor": [[4.42, 0, -0.14], [0, 4.52, 0], [0.13, 0, 4.29]]}, {"site": "Fe2", "mean": 4.79, "tensor": [[4.9, 0, 0.47], [0, 4.59, 0], [-0.48, 0, 4.89]]}, {"site": "Fe3", "mean": 4.67, "tensor": [[4.47, 0, 0.2], [0, 4.89, 0], [-0.39, 0, 4.64]]}, {"site": "Mo", "mean": 8.4, "tensor": [[8.38, 0, -0.27], [0, 8.35, 0], [0.12, 0, 8.46]]}, {"site": "O1", "mean": -2.81, "tensor": [[-2.26, 0, -0.09], [0, -4.01, 0], [0, 0, -2.17]]}, {"site": "O2", "mean": -2.68, "tensor": [[-3.4, 0, 0.66], [0, -2.21, 0], [0.78, 0, -2.43]]}, {"site": "O3", "mean": -2.65, "tensor": [[-2.32, 0, -0.59], [0, -2.23, 0], [-0.64, 0, -3.4]]}, {"site": "O4", "mean": -2.9, "tensor": [[-2.62, 0, -1.48], [0, -1.86, 0], [-1.49, 0, -4.24]]}, {"site": "O5", "mean": -2.9, "tensor": [[-4.21, 0, 1.48], [0, -1.82, 0], [1.53, 0, -2.66]]}, {"site": "O6", "mean": -2.87, "tensor": [[-4.15, 0, 1.51], [0, -1.71, 0], [1.54, 0, -2.74]]}, {"site": "O7", "mean": -2.83, "tensor": [[-2.7, 0, -1.51], [0, -1.65, 0], [-1.48, 0, -4.14]]}, {"site": "O8", "mean": -2.83, "tensor": [[-1.69, 0.06, 0.01], [-0.01, -5.08, 0.02], [0.03, 0, -1.72]]}], "infrared_active_frequencies_cm-1": [94, 98, 100, 103, 113, 118, 131, 133, 155, 158, 176, 178, 186, 191, 200, 208, 211, 221, 230, 241, 244, 251, 262, 273, 292, 304, 315, 316, 322, 346, 363, 368, 387, 405, 461, 462, 538, 543, 568, 584, 584, 592, 593, 751, 803], "permittivity_that_each_adds": [1.36, 0.02, 0.12, 1.39, 0.31, 0.1, 7.13, 4.74, 0.74, 7.58, 0.52, 3.67, 1.07, 0.12, 1.22, 2.57, 2.64, 1.07, 0.12, 0.67, 1.2, 0.49, 0.02, 0.86, 0.83, 0.07, 0.12, 0.0, 0.36, 0.01, 0.22, 0.07, 0.02, 0.0, 0.02, 0.0, 0.04, 0.0, 0.22, 0.2, 0.32, 0.47, 0.51, 0.01, 0.0], "other_optical_frequencies_cm-1": [24, 31, 85, 91, 101, 102, 104, 117, 135, 138, 143, 145, 152, 163, 195, 196, 197, 217, 217, 222, 265, 267, 300, 312, 332, 352, 368, 378, 434, 435, 440, 450, 462, 489, 513, 534, 550, 571, 584, 705, 745, 824], "highest_polar_longitudinal_frequency_cm-1": 804}, "ground_state": {"method": "r²SCAN+U", "program": "dft", "energy_above_hull_meV_per_atom": 1, "magnetic_order": "antiferromagnetic"}, "notes_on_the_results": {"notes": ["Perturbation theory here doesn't take r²SCAN with spin, so the electronic permittivity is PBEsol+U's, on the same structure. HSE06 gave no electronic permittivity. The electrons settled in another magnetic state. So PBEsol stood in for HSE06, with a U of 3.5 eV on Fe and 4.38 eV on Mo. In our tests PBEsol+U's value was 8 to 34% above HSE06's in seven magnets, and 81% in one with a narrow gap, so it doesn't compare well with another crystal's in HSE06.", "Of the 43.2 that the ions add to the mean permittivity, 7.58 comes from the vibration at 158 cm⁻¹ (kinetic energy 45% O, 33% Sr and 21% Fe), 7.13 from that at 131 cm⁻¹ (51% Sr and 40% O) and 4.74 from that at 133 cm⁻¹ (53% Sr, 32% O and 12% Mo). The lowest vibration that adds 0.1 or more is at 94 cm⁻¹ (63% Sr, 20% O and 12% Fe), and adds 1.36. The polar vibrations' mean frequency, weighted by what each adds and taken over inverse squares, is 157 cm⁻¹.", "The lowest optical vibration's kinetic energy is 95% O, and the highest one's 100% O.", "The lowest vibration at Γ, at 24 cm⁻¹, is too near zero to tell whether the crystal would distort.", "The structure's symmetry forbids piezoelectricity.", "For comparison, the crystal was relaxed again and calculated wholly in PBEsol, with a U of 3.5 eV on Fe and 4.38 eV on Mo. Its volume there is 1.3% smaller. Its gap on the k-mesh is then 1.15 eV. That gives a mean electronic permittivity of 6.55 and a static one of 55.5, with the lowest vibration at 15 cm⁻¹. That relaxation, and any run in PBEsol with phonons or Berry phases, count in this record's times, but not in its values."]}, "run_times": {"this_property": ["r²SCAN+U finite-difference Γ-point phonons with their ground state (60 atoms, 24 k-points, spin-polarised): 80 min on 16 vCPUs (Intel Xeon).", "r²SCAN+U single point with Berry-phase polarisation, 55 runs (60 atoms, 48 k-points, spin-polarised): 28 s to 6.5 min each on 16 vCPUs, summing to 2.1 h.", "HSE06 single point (60 atoms, 8 k-points, spin-polarised): 66 s on 16 vCPUs (AMD EPYC).", "HSE06 DFPT permittivity and Born charges with their ground state (60 atoms, 8 k-points, spin-polarised): 3.1 h on 32 vCPUs (Intel Xeon).", "PBEsol+U single point, 3 runs (60 atoms, spin-polarised): from 25 s (12 k-points) to 52 s (60 k-points) on 16 vCPUs, summing to 1.9 min.", "PBEsol+U single point with band energies, 4 runs (60 atoms, 60 k-points, spin-polarised): from 76 s (bands at 44 k-points) to 4.5 min (bands at 58 k-points) on 16 vCPUs, summing to 8.9 min.", "PBEsol+U DFPT permittivity and Born charges with their ground state (60 atoms, 32 k-points, further k-points of its own for the field's response, spin-polarised): 4.5 min on 16 vCPUs (AMD EPYC).", "PBEsol+U relaxation (60 atoms, 12 k-points, spin-polarised, 6 steps): 22 s on 16 vCPUs (AMD EPYC).", "PBEsol+U DFPT Γ-point phonons, permittivity and Born charges with their ground state (60 atoms, 32 k-points, further k-points of its own for the field's response, spin-polarised): 79 min on 16 vCPUs (Intel Xeon).", "Together these used 178 vCPU-hours."]}}